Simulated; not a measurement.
{"formula": "Ba4PtO6", "space_group": "R-3c", "property": "lattice thermal conductivity", "of": {"temperature_K": 300}, "method": {"name": "the phonons' Boltzmann equation with three-phonon, four-phonon and isotope scattering, and wave-like tunnelling between branches, on forces from r²SCAN", "program": "The DFT code, phono3py 4.13 and FourPhonon 1.3, with our own scripts for the force constants", "known_error": "In our test of r²SCAN near 300 K on 44 crystals that are bonded in three dimensions, it lay typically 13% above single crystals' measured values and 50% above polycrystals', and one in ten was off by a factor of 2."}, "notes": ["The conductivity is a mean over directions, for the perfect lattice as it is at 0 K, whether or not that survives to this temperature.", "The force constants were fitted to the forces in 64 randomly displaced supercells, with Born charges found by perturbation theory with r²SCAN.", "The strongest bonds set the cubic forces' share, which says little of a loosely held atom.", "The carriers' medians are weighted by the heat that each mode carries, and that of the free path needn't be the product of the other two. These medians follow whichever modes still carry the heat, so more scattering can raise them.", "Branches are counted from the lowest at each wavevector.", "The phonons' mesh has 375 wavevectors, and a listed mode's share of the heat is that of all its equivalent wavevectors together. The modes nearest Γ also stand for the longer waves that the mesh misses, so their shares, and those of the lowest frequencies, depend on the mesh.", "Tunnelling between branches is in the conductivity, and is left out of the shares of the heat and of the medians.", "The grains' walls are taken to scatter every phonon. The values by axis within one grain have the bulk crystal's tunnelling.", "An element's sites are numbered in the order in which the structure lists them.", "Wavevectors q are in the reciprocal axes of the conventional cell.", "The values leave out spin–orbit coupling.", "The remaining notes are on the crystal's structure and ground state.", "In our tests on compounds of Rh, Ir, Pd, Pt or Au with oxygen or a halogen, the gap in r²SCAN was typically 30 to 50% narrower than HSE06's, which may itself be too wide."], "structure": {"cell": {"a": 10.244, "c": 12.706}, "sites": [["Ba", "6a", 0, 0, 0.25], ["Ba", "18e", 0.3689, 0, 0.25], ["Pt", "6b", 0, 0, 0], ["O", "36f", 0.0217, 0.1769, 0.4057]], "relaxed_in": "r²SCAN", "starting_structure": "a measured one from the Crystallography Open Database"}, "values": {"conductivity_W_per_m_K": 2.8, "conductivity_by_axis_W_per_m_K": {"a": 2.6, "b": 2.6, "c": 3.1}, "isotopically_pure_conductivity_W_per_m_K": 2.8, "conductivity_in_100_nm_grains_W_per_m_K": 2.1, "conductivity_by_axis_within_one_100_nm_grain_W_per_m_K": {"a": 2.0, "b": 2.0, "c": 2.4}, "frequency_below_which_heat_is_carried_in_100_nm_grains_cm-1": {"50%": 60, "90%": 176}, "percent_of_heat_by_the_lowest_three_branches_in_100_nm_grains": 48, "lattice_thermal_diffusivity_mm2_per_s": 1.4, "isochoric_heat_capacity_MJ_per_m3_K": 2.05, "heat_carriers": {"median_free_path_nm": 21, "median_speed_km_per_s": 2.0, "median_lifetime_ps": 9.5, "percent_of_heat_capacity_that_carries_half_the_heat": 1.1}, "frequency_below_which_heat_is_carried_cm-1": {"50%": 46, "90%": 151}, "percent_of_heat_by_frequency_cm-1": {"0 to 50": 53, "50 to 100": 26, "100 to 150": 11, "150 to 200": 4, "200 to 250": 0, "250 to 300": 0, "300 to 350": 1, "over 350": 4}, "percent_of_heat_by_branch": {"1": 17, "2": 24, "3": 19, "4": 3, "5": 6, "6": 1, "7 to 66": 31}, "modes_that_carry_the_most_heat": [{"branch": 3, "at": "q = (1/5, 0, 0)", "equivalent_wavevectors": 6, "frequency_cm-1": 32, "speed_km_per_s": 4.1, "lifetime_ps": 30, "percent_of_heat": 7.1}, {"branch": 2, "at": "q = (1/5, 0, 0)", "equivalent_wavevectors": 6, "frequency_cm-1": 17, "speed_km_per_s": 2.2, "lifetime_ps": 63, "percent_of_heat": 4.2}, {"branch": 3, "at": "q = (0, 0, 1/5)", "equivalent_wavevectors": 2, "frequency_cm-1": 26, "speed_km_per_s": 4.7, "lifetime_ps": 48, "percent_of_heat": 3.4}, {"branch": 2, "at": "q = (0, 1/5, 1/5)", "equivalent_wavevectors": 6, "frequency_cm-1": 23, "speed_km_per_s": 2.4, "lifetime_ps": 44, "percent_of_heat": 2.8}, {"branch": 3, "at": "q = (1/5, 0, 1/5)", "equivalent_wavevectors": 6, "frequency_cm-1": 39, "speed_km_per_s": 3.9, "lifetime_ps": 15, "percent_of_heat": 2.6}, {"branch": 2, "at": "q = (1/5, 0, 1/5)", "equivalent_wavevectors": 6, "frequency_cm-1": 23, "speed_km_per_s": 2.4, "lifetime_ps": 38, "percent_of_heat": 2.5}, {"branch": 1, "at": "q = (0, 1/5, 1/5)", "equivalent_wavevectors": 6, "frequency_cm-1": 21, "speed_km_per_s": 2.2, "lifetime_ps": 43, "percent_of_heat": 2.4}, {"branch": 1, "at": "q = (1/5, 0, 0)", "equivalent_wavevectors": 6, "frequency_cm-1": 17, "speed_km_per_s": 2.2, "lifetime_ps": 33, "percent_of_heat": 2.1}], "heat_capacity_weighted_anharmonic_linewidth_percent_of_frequency": 2.2, "cubic_forces_at_classical_thermal_displacements_percent_of_harmonic": 18, "four_phonon_percent_of_heat_carrying_phonons_scattering": 5, "tunnelling_percent_of_conductivity": 11}, "ground_state": {"method": "r²SCAN", "program": "dft", "energy_above_hull_meV_per_atom": 0, "magnetic_order": "none"}, "notes_on_the_results": {"notes": ["The conductivity would be 5% higher without four-phonon scattering, and unchanged in the relaxation-time approximation.", "Our own correction for the longest sound waves, which phono3py's mesh samples poorly, gives 12% of the conductivity.", "Tunnelling isn't calculated again for the mean values without four-phonon scattering, with one isotope of each element and in grains, but is held at 0.31 W/(m K).", "By the fitted force constants, the lowest optical mode at Γ is 54 cm⁻¹, with 92% of its kinetic energy on Ba (67% on Ba1 and 25% on Ba2); and the lowest mode of the waves that double the cell, at q = (1/2, 0, 1/2), is 42 cm⁻¹, with 84% of its kinetic energy on Ba (55% on Ba2 and 29% on Ba1).", "A separate calculation of its harmonic spectrum, by frozen waves, found no imaginary mode at its own wavevectors."]}, "run_times": {"this_property": ["Drawing of randomly displaced supercells: 2 s on 4 vCPUs (AMD EPYC).", "r²SCAN single point, 68 runs: from 8 s (66 atoms, 4 k-points) to 31 s (110 atoms, 4 k-points) on 16 vCPUs (AMD EPYC), summing to 19 min.", "r²SCAN DFPT permittivity and Born charges with their ground state (22 atoms, 54 k-points, further k-points of its own for the field's response): 4 s on one H100 GPU.", "phono3py and FourPhonon, phonon Boltzmann transport with three-phonon scattering and randomly sampled four-phonon processes, after a fit of force constants to given forces (22 atoms, 375 three-phonon q-points): 6.1 min on 16 vCPUs (AMD EPYC).", "Together these used 6.7 vCPU-hours and 4 s of an H100."]}}